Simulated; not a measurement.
{"material": "P6/mmm VB₂(10-12) on Pm-3n V₃Si(100)", "family": "joints between two conductors", "design": {"substrate": "V3Si", "film": "VB2", "fit": 1}, "method": "One abrupt interface between two stoichiometric slabs in vacuum, at 0 K, with the film strained to the substrate. Indices are on the axes of each space group's standard setting. Each crystal was relaxed beforehand in r²SCAN+rVV10 in VASP. The learned potential PET-MAD ranked its faces and endings, and with D3 chose the arrangement, and but for magnetic metals and some other magnets set the film's thinning and inner displacements and each slab's far face, which DFT holds as they are. r²SCAN+rVV10 in our DFT code (PAW, 480 eV, dipole correction) relaxed up to 6 Å on each side of the interface, and the same atoms of each slab alone, for up to three pairs of endings. The values are those of the pair with the highest work of separation less the cost of its two cuts, which is the potential's less what the bare slabs gain in DFT.", "check_against_measurements": {"summary": "The works were compared with published values for 30 pairs. The 6 pairs of solid elements, whose values rest on estimated surface energies, were 0.27 J/m² off (root mean square), but the 24 of a metal on a carbide, nitride or boride, mostly measured as liquid drops and then raised by 28% (the median by which the solid metals' calculated surface energies exceed their liquids' measured surface tensions), were 1.3 J/m² too high on average, and their differences hardly beat predicting none (1.15 against 1.26 J/m²). The work functions of 41 faces, nearly all of elements, were 0.31 eV off, and 0.11 eV too low on average. Works between other compounds, and the distance, are unchecked. About a fifth of the library was added after this comparison: most of its magnets, ordered alloys and semimetals, every crystal of over 24 atoms, and those with Pr, Nd or a noble gas.", "properties": {"work of separation": {"bar": "missed, with an error in a change of 1.18 J/m², against a bar of 0.45 and 1.44 for predicting no change", "least_change_taken_as_resolved": "1.45 J/m²"}, "contact potential": {"bar": "missed, with an error in a change of 0.41 eV, against a bar of 0.30 and 0.82 for predicting no change", "least_change_taken_as_resolved": "0.45 eV"}}}, "warnings": ["V₃Si is taken to have no magnetic order, and so has no spin here, whether or not r²SCAN would give it a moment.", "Nothing tests how far the two crystals would react in time, or whether this interface could be grown. Other faces, endings or oxygen contents can give very different values."], "caution": "Some of these results are doubtful; see the notes after them.", "substrate": {"formula": "V3Si", "space_group": "Pm-3n", "lattice_lengths_A": [4.673, 4.673, 4.673], "face": "(100)", "cells_in_the_ending": 1, "outer_planes_before_relaxing": "V, V₂Si at 1.2 Å, V at 2.3 Å", "on_the_relaxed_bare_face": "each element's outermost atom lies at a depth of 0.0 Å for V and 1.1 Å for Si", "bare_work_function_eV": 3.74}, "film": {"formula": "VB2", "space_group": "P6/mmm", "lattice_lengths_A": [2.986, 2.986, 3.008], "face": "(10-12)", "cells_in_the_ending": 1, "outer_planes_before_relaxing": "B, B at 0.4 Å, V at 0.9 Å, B at 1.3 Å", "on_the_relaxed_bare_face": "each element's outermost atom lies at a depth of 0.0 Å for B and 0.8 Å for V", "note": "The lattice lengths are the unstrained crystal's, and the bare levels the strained film's.", "bare_work_function_eV": 5.19}, "fit": "5 cells of VB₂(10-12) on 4 of V₃Si(100), with [4-2-2-3] along [011], in 87.4 Å² and 200 atoms; the film is strained by −1.0% and −1.2% in the plane and +0.5% along its normal", "values": {"work_of_separation_J_per_m2": 4.57, "shortest_distance_across_A": 2.01, "contact_potential_eV": 1.44}, "standard_errors": {"work_of_separation_J_per_m2": 0.13, "contact_potential_eV": 0.68}, "definitions": {"work_of_separation_J_per_m2": "The energy to part the interface into two relaxed slabs, with the film still strained.", "shortest_distance_across_A": "The shortest distance between an atom of the substrate and one of the film.", "contact_potential_eV": "The film's work function less the substrate's, on the bare faces that join.", "standard_errors": "Rough allowances for tied endings, a field in a slab, charge in r²SCAN's bands or a semimetal's gap on the k-mesh. They aren't statistical, and leave out the method's own error."}, "search": ["the learned potential PET-MAD, with D3's dispersion, relaxed 64 placings of 4 pairs of endings, and has a work of separation of 5.00 J/m² for this one", "V₃Si ends, before relaxing and in one cell of its face, in V, V₂Si at 1.2 Å, V at 2.3 Å", "VB₂ ends, before relaxing and in one cell of its face, in B, B at 0.4 Å, V at 0.9 Å, B at 1.3 Å"], "other_endings": ["in the same DFT with VB₂ ending in V, B at 0.4 Å, B at 0.9 Å, V at 1.3 Å, which ranks 0.28 J/m² behind: contact potential +0.09 eV and work of separation 4.31 J/m², with a bare work function of 3.83 eV for VB₂ and B–V nearest across (its joined cell's furthest atom, of V, moved 1.92 Å; less sure, for a rearranged joined cell)", "in the same DFT with V₃Si ending in V₂Si, V at 1.2 Å, V₂Si at 2.3 Å and VB₂ ending in V, B at 0.4 Å, B at 0.9 Å, V at 1.3 Å, which ranks 0.48 J/m² behind: contact potential −0.57 eV and work of separation 4.01 J/m², with a bare work function of 4.40 eV for V₃Si, a bare work function of 3.83 eV for VB₂ and B–Si nearest across (its joined cell's furthest atom, of V, moved 0.51 Å)", "another pair of endings ties with the first, in this ranking or in the potential's alone, so its values could have come first"], "bonding": "shortest distance across 2.01 Å (B–V, the film's atom first); contacts within 1.17 times their covalent radii and 0.7 Å of both atoms' shortest: B–V 38.9 per nm² at 2.01–2.66 Å, V–V 4.6 per nm² at 2.25–3.31 Å, V–Si 1.1 per nm² at 3.03 Å", "structure": {"cell_A": [[4.673, 4.673, 0.0], [-9.347, 9.347, 0.0], [0.0, 0.0, 34.56]], "symbols": "V V Si V V V Si V V V Si V V V Si V V V Si V V V Si V V V Si V V V Si V V V Si V V V Si V V V Si V V V Si V V V Si V V V Si V V V Si V V V Si V V V Si V V V Si V V V Si V V V Si V V B B V B B V B B V B B V B B V B B V B B V B B V B B V B B V B B V B B V B B V B B V B B V B B V B B V B B V B B V B B V B B V B B V B B V B B V B B V B B V B B V B B V B B V B B V B B V B B V B B V B B V B B V B B V B B V B B V B B V B B", "substrate_atoms": 80, "positions_from_the_learned_potential_A": [[-3.63, 4.67, 6.88], [-1.05, 4.67, 6.88], [-2.34, 7.01, 6.86], [-4.68, 7.01, 7.84], [-2.34, 5.83, 9.13], [-2.34, 8.19, 9.13], [-0.0, 9.35, 9.16], [-4.67, 7.01, 10.25], [-3.51, 4.67, 11.43], [-1.17, 4.67, 11.43], [-2.34, 7.01, 11.43], [-4.67, 6.96, 12.64], [-2.35, 5.77, 13.71], [-2.33, 8.19, 13.68], [-0.0, 9.32, 13.85], [-4.67, 7.02, 15.05], [-3.55, 4.51, 16.25], [-1.11, 4.7, 16.2], [-2.38, 6.92, 15.84], [-3.57, 8.03, 17.61], [-3.63, 9.34, 6.88], [-1.05, 9.34, 6.88], [-2.34, 11.68, 6.86], [-4.68, 11.68, 7.84], [-2.34, 10.5, 9.13], [-7.01, 8.19, 9.13], [-4.68, 9.35, 9.16], [-4.67, 11.68, 10.25], [-3.51, 9.35, 11.43], [-1.17, 9.35, 11.43], [-2.34, 11.68, 11.43], [-4.67, 11.69, 12.54], [-2.31, 10.5, 13.7], [-7.01, 8.19, 13.71], [-4.71, 9.29, 13.65], [-4.7, 11.71, 14.72], [-3.58, 9.51, 15.77], [-1.3, 9.34, 16.13], [-6.9, 7.02, 16.06], [-4.55, 11.9, 16.79], [-8.3, 9.34, 6.88], [-5.72, 9.34, 6.88], [2.33, 2.33, 6.86], [-0.0, 2.34, 7.84], [-7.01, 10.5, 9.13], [2.33, 3.52, 9.13], [4.67, 4.67, 9.16], [0.0, 2.34, 10.25], [-8.18, 9.35, 11.43], [-5.84, 9.35, 11.43], [-7.01, 11.68, 11.43], [0.0, 2.38, 12.64], [-7.01, 10.53, 13.72], [2.3, 3.53, 13.73], [0.01, 0.08, 13.66], [0.06, 2.32, 15.17], [-8.04, 9.29, 15.82], [-5.74, 9.4, 16.14], [-6.97, 11.68, 16.08], [-0.05, 0.66, 17.64], [1.04, 4.67, 6.88], [3.63, 4.67, 6.88], [2.33, 7.01, 6.86], [-0.0, 7.01, 7.84], [2.33, 5.83, 9.13], [-2.34, 3.52, 9.13], [-0.0, 4.67, 9.16], [0.0, 7.01, 10.25], [1.17, 4.67, 11.43], [3.51, 4.67, 11.43], [2.34, 7.01, 11.43], [0.01, 7.0, 12.65], [2.31, 5.87, 13.75], [-2.33, 3.46, 13.86], [-0.0, 4.67, 13.84], [-0.01, 6.99, 15.07], [1.12, 4.63, 16.27], [3.42, 4.58, 15.78], [2.37, 6.94, 16.15], [-0.73, 7.15, 17.59], [-3.65, 8.11, 27.7], [-2.49, 11.59, 27.43], [-3.66, 12.76, 27.24], [-4.33, 10.73, 26.49], [-5.05, 8.58, 26.17], [-6.21, 9.77, 25.72], [-6.92, 7.65, 25.22], [-2.94, 10.23, 24.82], [-4.11, 11.4, 24.4], [-4.82, 9.28, 23.97], [-3.65, 12.79, 23.53], [4.53, 4.6, 23.1], [-2.72, 10.9, 22.66], [-3.42, 8.8, 22.23], [-4.59, 9.95, 21.8], [-8.1, 8.79, 21.4], [-4.13, 11.35, 20.96], [-5.32, 12.51, 20.51], [-3.19, 9.49, 20.06], [-6.7, 8.31, 19.58], [-5.08, 8.54, 19.07], [-3.91, 12.03, 18.96], [-4.57, 9.94, 18.11], [-5.89, 10.98, 17.94], [-0.84, 7.17, 27.7], [-4.36, 5.98, 27.43], [-5.53, 7.15, 27.24], [-1.53, 9.8, 26.49], [-2.24, 7.65, 26.17], [-3.41, 8.83, 25.72], [-4.11, 6.72, 25.22], [-0.14, 9.29, 24.82], [-1.31, 10.46, 24.4], [-2.01, 8.34, 23.97], [-5.52, 7.18, 23.53], [-6.69, 8.33, 23.1], [-4.59, 5.29, 22.66], [-0.61, 7.86, 22.24], [-1.79, 9.03, 21.8], [-5.28, 7.86, 21.37], [-1.32, 10.42, 20.93], [-2.47, 11.6, 20.51], [-0.38, 8.56, 20.1], [-3.89, 7.38, 19.62], [-2.22, 7.6, 19.21], [-5.75, 6.43, 18.82], [-1.76, 9.03, 18.32], [-2.89, 10.29, 17.75], [1.96, 6.24, 27.7], [-1.55, 5.05, 27.43], [-2.72, 6.22, 27.24], [-3.4, 4.19, 26.49], [0.56, 6.71, 26.17], [-0.6, 7.9, 25.72], [-1.31, 5.78, 25.22], [-2.01, 3.68, 24.82], [-3.18, 4.85, 24.4], [0.79, 7.41, 23.97], [-2.71, 6.24, 23.53], [-3.89, 7.4, 23.1], [-1.79, 4.35, 22.65], [2.19, 6.92, 22.23], [1.02, 8.09, 21.8], [-2.48, 6.93, 21.38], [-3.18, 4.82, 20.94], [-4.35, 5.99, 20.5], [-2.26, 2.95, 20.07], [-1.06, 6.44, 19.64], [0.59, 6.66, 19.18], [-2.91, 5.5, 18.84], [1.03, 8.1, 18.35], [-0.12, 9.28, 17.99], [0.09, 0.63, 27.7], [1.25, 4.11, 27.43], [0.08, 5.28, 27.24], [-0.59, 3.25, 26.49], [3.36, 5.78, 26.17], [2.2, 6.96, 25.72], [1.49, 4.85, 25.22], [0.8, 2.75, 24.82], [-0.37, 3.92, 24.4], [-1.08, 1.8, 23.97], [0.09, 5.31, 23.53], [-1.08, 6.47, 23.1], [1.02, 3.42, 22.66], [0.31, 1.32, 22.23], [-0.85, 2.48, 21.8], [0.32, 5.98, 21.38], [-0.38, 3.87, 20.93], [-1.54, 5.04, 20.51], [0.53, 2.01, 20.09], [1.72, 5.48, 19.57], [3.32, 5.77, 19.18], [-0.18, 4.56, 18.83], [-0.89, 2.52, 18.25], [-2.06, 3.68, 17.86], [-6.45, 9.04, 27.7], [-5.29, 12.52, 27.43], [2.89, 4.35, 27.24], [2.21, 2.32, 26.49], [-7.85, 9.52, 26.17], [0.33, 1.35, 25.72], [-5.05, 13.26, 25.22], [-5.75, 11.16, 24.82], [2.43, 2.98, 24.4], [-7.62, 10.21, 23.97], [2.9, 4.37, 23.53], [1.72, 5.53, 23.1], [-5.53, 11.83, 22.65], [-6.23, 9.73, 22.23], [-7.4, 10.89, 21.79], [3.1, 5.05, 21.37], [2.4, 2.93, 20.91], [1.25, 4.1, 20.47], [-6.02, 10.41, 20.08], [4.49, 4.57, 19.66], [-7.9, 9.44, 19.17], [2.65, 3.59, 18.73], [-7.5, 10.81, 18.24], [0.73, 2.76, 17.65]], "relaxed_positions_A": [[-3.63, 4.67, 6.88], [-1.05, 4.67, 6.88], [-2.34, 7.01, 6.86], [-4.68, 7.01, 7.84], [-2.34, 5.83, 9.13], [-2.34, 8.19, 9.13], [-0.0, 9.35, 9.16], [-4.67, 7.01, 10.25], [-3.51, 4.67, 11.43], [-1.17, 4.67, 11.43], [-2.34, 7.01, 11.43], [-4.67, 6.97, 12.63], [-2.35, 5.79, 13.75], [-2.34, 8.18, 13.72], [-0.01, 9.33, 13.86], [-4.65, 7.01, 15.07], [-3.55, 4.54, 16.29], [-1.12, 4.72, 16.23], [-2.37, 6.94, 15.88], [-3.58, 8.01, 17.68], [-3.63, 9.34, 6.88], [-1.05, 9.34, 6.88], [-2.34, 11.68, 6.86], [-4.68, 11.68, 7.84], [-2.34, 10.5, 9.13], [-7.01, 8.19, 9.13], [-4.68, 9.35, 9.16], [-4.67, 11.68, 10.25], [-3.51, 9.35, 11.43], [-1.17, 9.35, 11.43], [-2.34, 11.68, 11.43], [-4.68, 11.7, 12.54], [-2.31, 10.52, 13.71], [-6.99, 8.2, 13.7], [-4.69, 9.3, 13.67], [-4.66, 11.7, 14.75], [-3.58, 9.51, 15.82], [-1.29, 9.36, 16.17], [-6.91, 7.03, 15.99], [-4.51, 11.91, 16.88], [-8.3, 9.34, 6.88], [-5.72, 9.34, 6.88], [2.33, 2.33, 6.86], [-0.0, 2.34, 7.84], [-7.01, 10.5, 9.13], [2.33, 3.52, 9.13], [4.67, 4.67, 9.16], [0.0, 2.34, 10.25], [-8.18, 9.35, 11.43], [-5.84, 9.35, 11.43], [-7.01, 11.68, 11.43], [-0.01, 2.38, 12.64], [-7.01, 10.56, 13.75], [2.31, 3.53, 13.75], [0.02, 0.06, 13.67], [0.06, 2.35, 15.2], [-8.03, 9.31, 15.88], [-5.74, 9.44, 16.12], [-6.92, 11.71, 16.05], [-0.06, 0.63, 17.72], [1.04, 4.67, 6.88], [3.63, 4.67, 6.88], [2.33, 7.01, 6.86], [-0.0, 7.01, 7.84], [2.33, 5.83, 9.13], [-2.34, 3.52, 9.13], [-0.0, 4.67, 9.16], [0.0, 7.01, 10.25], [1.17, 4.67, 11.43], [3.51, 4.67, 11.43], [2.34, 7.01, 11.43], [0.0, 7.01, 12.66], [2.32, 5.88, 13.77], [-2.32, 3.46, 13.89], [-0.0, 4.68, 13.86], [-0.03, 7.0, 15.12], [1.13, 4.59, 16.31], [3.46, 4.63, 15.81], [2.35, 6.94, 16.17], [-0.72, 7.13, 17.66], [-3.65, 8.07, 27.82], [-2.49, 11.55, 27.55], [-3.66, 12.72, 27.36], [-4.33, 10.7, 26.61], [-5.05, 8.55, 26.29], [-6.21, 9.73, 25.84], [-6.92, 7.62, 25.34], [-2.94, 10.19, 24.95], [-4.11, 11.36, 24.52], [-4.82, 9.24, 24.09], [-3.65, 12.75, 23.65], [4.53, 4.56, 23.22], [-2.71, 10.87, 22.78], [-3.42, 8.76, 22.34], [-4.59, 9.92, 21.9], [-8.1, 8.76, 21.5], [-4.13, 11.31, 21.06], [-5.32, 12.49, 20.61], [-3.2, 9.46, 20.15], [-6.7, 8.28, 19.67], [-5.09, 8.51, 19.15], [-3.92, 12.0, 19.05], [-4.58, 9.9, 18.17], [-5.88, 10.96, 18.0], [-0.84, 7.14, 27.82], [-4.36, 5.95, 27.55], [-5.53, 7.12, 27.36], [-1.53, 9.76, 26.61], [-2.24, 7.61, 26.29], [-3.41, 8.8, 25.84], [-4.11, 6.68, 25.34], [-0.14, 9.26, 24.95], [-1.31, 10.43, 24.52], [-2.01, 8.31, 24.09], [-5.52, 7.14, 23.65], [-6.69, 8.3, 23.22], [-4.59, 5.26, 22.77], [-0.61, 7.83, 22.35], [-1.79, 9.0, 21.9], [-5.29, 7.82, 21.48], [-1.32, 10.39, 21.04], [-2.48, 11.56, 20.62], [-0.38, 8.53, 20.18], [-3.89, 7.35, 19.7], [-2.22, 7.57, 19.29], [-5.77, 6.38, 18.96], [-1.76, 9.01, 18.39], [-2.89, 10.27, 17.84], [1.96, 6.21, 27.82], [-1.55, 5.01, 27.55], [-2.72, 6.18, 27.36], [-3.4, 4.15, 26.61], [0.56, 6.68, 26.29], [-0.6, 7.86, 25.84], [-1.31, 5.75, 25.34], [-2.01, 3.65, 24.95], [-3.18, 4.82, 24.52], [0.79, 7.37, 24.09], [-2.71, 6.21, 23.65], [-3.89, 7.37, 23.22], [-1.78, 4.32, 22.76], [2.19, 6.89, 22.34], [1.02, 8.06, 21.9], [-2.48, 6.9, 21.48], [-3.18, 4.79, 21.03], [-4.35, 5.96, 20.6], [-2.25, 2.91, 20.14], [-1.05, 6.41, 19.72], [0.6, 6.63, 19.25], [-2.91, 5.46, 18.96], [1.04, 8.08, 18.42], [-0.12, 9.26, 18.05], [0.09, 0.6, 27.82], [1.25, 4.08, 27.55], [0.08, 5.25, 27.36], [-0.59, 3.22, 26.61], [3.36, 5.74, 26.29], [2.2, 6.93, 25.84], [1.49, 4.81, 25.34], [0.8, 2.71, 24.95], [-0.37, 3.88, 24.52], [-1.08, 1.77, 24.09], [0.09, 5.28, 23.65], [-1.08, 6.43, 23.22], [1.02, 3.4, 22.77], [0.31, 1.29, 22.34], [-0.85, 2.45, 21.9], [0.33, 5.95, 21.48], [-0.38, 3.84, 21.02], [-1.54, 5.02, 20.6], [0.54, 1.97, 20.19], [1.72, 5.45, 19.65], [3.32, 5.74, 19.27], [-0.17, 4.52, 18.91], [-0.88, 2.5, 18.32], [-2.04, 3.69, 17.95], [-6.45, 9.01, 27.82], [-5.29, 12.49, 27.55], [2.89, 4.31, 27.36], [2.21, 2.28, 26.61], [-7.85, 9.48, 26.29], [0.33, 1.32, 25.84], [-5.05, 13.23, 25.34], [-5.75, 11.13, 24.95], [2.43, 2.95, 24.52], [-7.62, 10.18, 24.09], [2.89, 4.34, 23.65], [1.72, 5.5, 23.22], [-5.53, 11.8, 22.77], [-6.23, 9.69, 22.34], [-7.4, 10.86, 21.9], [3.1, 5.01, 21.49], [2.4, 2.9, 21.01], [1.25, 4.07, 20.56], [-6.02, 10.37, 20.16], [4.49, 4.55, 19.76], [-7.89, 9.42, 19.27], [2.66, 3.54, 18.84], [-7.49, 10.77, 18.28], [0.75, 2.73, 17.74]], "largest_force_eV_per_A": 0.069}, "notes_on_the_results": {"warnings": ["The joined cell has rearranged, moving an atom of V in V₃Si by 1.8 Å, and another search could end elsewhere."]}, "run_times": ["structure search with the learned potential PET-MAD and D3 (200 atoms): 592 s on 16 vCPUs (AMD EPYC).", "r²SCAN+rVV10 relaxation of a slab in our DFT code, 8 runs (80 to 200 atoms): 182 to 1,168 s each on 16 vCPUs (Intel Xeon).", "r²SCAN+rVV10 single point of a slab in our DFT code, 3 runs (200 atoms): 202 to 486 s each on 60 vCPUs (AMD EPYC, Intel Xeon).", "r²SCAN+rVV10 single point of a slab in our DFT code, 4 runs (80 to 120 atoms): 178 to 275 s each on 16 vCPUs (Intel Xeon)."]}